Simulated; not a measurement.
{"formula": "Ca2RuO4", "space_group": "Pbca", "property": "vacancy", "of": {"defect": "Ru vacancy", "charge": 0}, "method": {"name": "r²SCAN supercell, relaxed in a fixed cell", "program": "dft", "known_error": "In 25 pure metals the vacancy's energy was 0.3 eV from the measured one on average and up to 1.1 eV off, and five vacancies other than O's in compounds with a gap were 0.2 to 1.1 eV too low; no alloy or metallic compound was checked, and of magnetic compounds only two oxides, whose O vacancies were 0.3 and 0.9 eV too high."}, "notes": ["It is in an antiferromagnetic supercell of 112 atoms that repeats every 11.5 Å.", "In the compound the chemical potential of Ru is at most its element's, and wherever it is lower, the vacancy costs less by as much.", "Only the neutral defect was calculated, though in a crystal with a gap a charged one may cost less.", "The remaining notes are on the crystal's structure and ground state.", "r²SCAN can choose the wrong magnetic order, or give one to a crystal that really has none."], "caution": "Some of these results are doubtful; see the notes after them.", "structure": {"cell": {"a": 5.355, "b": 5.73, "c": 11.631}, "sites": [["Ca", "8c", -0.0004, 0.0677, 0.3532], ["Ru", "4a", 0, 0, 0], ["O", "8c", 0.0754, 0.0247, 0.8357], ["O", "8c", 0.1897, 0.1965, 0.5295]], "relaxed_in": "r²SCAN", "starting_structure": "a measured one from the Crystallography Open Database"}, "values": {"formation_energy_with_its_atom_put_in_its_element_eV": 2.12, "the_same_with_no_atom_moved_eV": 6.49, "element_as": "hcp Ru (space group P6_3/mmc)", "change_of_net_moment_muB": null}, "ground_state": {"method": "r²SCAN", "program": "dft", "energy_above_hull_meV_per_atom": 21, "magnetic_order": "antiferromagnetic"}, "notes_on_the_results": {"notes": ["Relaxing moves the nearest atoms: 6 O by 0.20 Å outwards on average. The distances that shorten by 0.4 Å or more, to under 3.6 Å, are 4 Ca–Ca from 3.92 to 3.46 Å and 2 Ca–O from 3.13 to 2.50 Å.", "It has a net moment of 5.57 μB. This cell's electrons don't divide between the spins in whole numbers, as a lone defect's would, so its moment is unsure. The crystal's gap in r²SCAN is 0.56 eV, and the vacancy leaves 8.0 empty states in it, about 0.3 eV above the valence band (from −0.1 to 0.5 eV in this cell).", "Many real oxides, nitrides and halides trap a hole on one or two anions beside a cation's vacancy, and a functional without exact exchange tends to spread it. So such a vacancy's empty levels may lie much deeper in the gap, and nothing here shows that it is a shallow acceptor.", "A learned potential (PET-OMat) gave DFT its first guess, and found no other low minimum by pushing the atoms around this vacancy. From the undistorted crystal, DFT reached the same energy. Six further starting structures for DFT had a new bond or two between the vacancy's anions. Those gave no clearly lower form. Also relaxed: the same site from a starting structure with bonded anions, 2.68 eV higher (its largest move is O's 1.49 Å and its shortest new contact is O–O at 1.48 Å); the same site from a starting structure with bonded anions, 2.82 eV higher (its largest move is O's 1.00 Å and its shortest new contact is O–O at 1.49 Å); the same site from a starting structure with bonded anions, 5.86 eV higher (its largest move is O's 1.59 Å and its shortest new contact is O–O at 1.49 Å).", "The remaining notes are on the crystal's structure and ground state.", "Without a U, the gap in r²SCAN of a compound with moments on an open d shell can be several times too narrow.", "The ground state leaves out spin–orbit coupling, which is strong on Ru, and can change or remove the moments, and with them the order and any gap."]}, "run_times": {"this_property": ["The learned potential PET-OMat, relaxations of a supercell with a vacancy (111 atoms, 1 defect position): 2.9 min on 16 vCPUs (AMD EPYC).", "r²SCAN relaxation in a fixed cell, 9 runs (8 k-points, spin-polarised): from 2.1 min (112 atoms, 5 steps) to 10 min (111 atoms, 15 steps) on 16 vCPUs (AMD EPYC), summing to 54 min.", "r²SCAN single point, 11 runs (spin-polarised): from 15 s (28 atoms, 32 k-points) to 5.3 min (111 atoms, 36 k-points) on 16 vCPUs, summing to 23 min.", "Together these used 21 vCPU-hours.", "Its runs, timed or not, include those on the perfect crystal, but not any shared ones behind its element's energy."]}}